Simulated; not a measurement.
{"formula": "Ti2ZnC", "space_group": "R-3m", "property": "plasma frequency and Fermi velocity", "method": {"name": "r²SCAN", "program": "The DFT code and BoltzTraP2 26.3.1", "known_error": "In our tests on 28 metals, its plasma frequencies missed the measured ones by 13% in the median and were mostly too high, most of all in the magnets Fe and FeSn, at 1.7 and 2.6 times the measured."}, "notes": ["BoltzTraP2 interpolated the bands from 438 irreducible k-points. The sums over the Fermi surface are at 300 K, without spin–orbit coupling. The plasma frequency is Drude's, unscreened. All electrons are taken to have one mean free path λ, which isn't calculated. Correlations that make electrons heavier are left out."], "caution": "The crystal's structure or ground state is in some doubt; see the notes after the results.", "structure": {"cell": {"a": 3.045, "c": 20.241}, "sites": [["Ti", "6c", 0, 0, 0.2237], ["Zn", "3a", 0, 0, 0], ["C", "3b", 0, 0, 0.5]], "relaxed_in": "r²SCAN", "starting_structure": "a calculated one from the Alexandria database"}, "values": {"plasma_frequency_eV": 3.61, "rms_fermi_velocity_1e5_m_per_s": 3.37, "resistivity_times_mean_free_path_1e-16_ohm_m2": 14.5, "lowest_plasma_frequency_eV": 3.06, "highest_plasma_frequency_eV": 3.86, "resistivity_times_mean_free_path_along_best_axis_1e-16_ohm_m2": 12.4, "resistivity_times_mean_free_path_along_worst_axis_1e-16_ohm_m2": 21.7}, "ground_state": {"method": "r²SCAN", "program": "dft", "energy_above_hull_meV_per_atom": 35, "magnetic_order": "none"}, "notes_on_the_results": {"notes": ["The plasma frequency is 3.86 eV in the ab plane and 3.06 along c, with a root mean square of 3.61. On their own k-mesh, these sums have 0.59 states per eV and atom at the Fermi level.", "The resistivity times λ is 12.4 × 10⁻¹⁶ Ω m² in the ab plane and 21.7 along c, with a harmonic mean of 14.5.", "The remaining notes are on the crystal's structure and ground state.", "Learned potentials relaxed some other structures of this formula and put them higher, and DFT didn't calculate them, so one may still be lower."]}, "run_times": {"this_property": ["r²SCAN single point with band energies, 3 runs (4 atoms, 1,024 k-points): from 7 s (bands at 144 k-points) to 8 s (bands at 320 k-points) on 4 vCPUs (Intel Xeon), summing to 23 s.", "BoltzTraP2, band interpolation and Boltzmann transport, 2 runs (4 atoms, 2 bands): 4 s (438 irreducible k-points) and 5 s (144 irreducible k-points) on 4 vCPUs (AMD EPYC).", "Together these used 2.1 vCPU-minutes."]}}